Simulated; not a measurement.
{"material": "Fddd TiGe₂(111) on Im-3m Cr(100)", "family": "joints between two conductors", "design": {"substrate": "Cr", "film": "TiGe2", "fit": 1}, "method": "One abrupt interface between two stoichiometric slabs in vacuum, at 0 K, with the film strained to the substrate. Indices are on the axes of each space group's standard setting. Each crystal was relaxed beforehand in r²SCAN+rVV10 in VASP. The learned potential PET-MAD ranked its faces and endings, and with D3 chose the arrangement, and but for magnetic metals and some other magnets set the film's thinning and inner displacements and each slab's far face, which DFT holds as they are. r²SCAN+rVV10 in our DFT code (PAW, 480 eV, dipole correction) relaxed up to 6 Å on each side of the interface, and the same atoms of each slab alone, for up to three pairs of endings. The values are those of the pair with the highest work of separation less the cost of its two cuts, which is the potential's less what the bare slabs gain in DFT.", "check_against_measurements": {"summary": "The works were compared with published values for 30 pairs. The 6 pairs of solid elements, whose values rest on estimated surface energies, were 0.27 J/m² off (root mean square), but the 24 of a metal on a carbide, nitride or boride, mostly measured as liquid drops and then raised by 28% (the median by which the solid metals' calculated surface energies exceed their liquids' measured surface tensions), were 1.3 J/m² too high on average, and their differences hardly beat predicting none (1.15 against 1.26 J/m²). The work functions of 41 faces, nearly all of elements, were 0.31 eV off, and 0.11 eV too low on average. Works between other compounds, and the distance, are unchecked. About a fifth of the library was added after this comparison: most of its magnets, ordered alloys and semimetals, every crystal of over 24 atoms, and those with Pr, Nd or a noble gas.", "properties": {"work of separation": {"bar": "missed, with an error in a change of 1.18 J/m², against a bar of 0.45 and 1.44 for predicting no change", "least_change_taken_as_resolved": "1.45 J/m²"}, "contact potential": {"bar": "missed, with an error in a change of 0.41 eV, against a bar of 0.30 and 0.82 for predicting no change", "least_change_taken_as_resolved": "0.45 eV"}}}, "warnings": ["r²SCAN makes chromium's moments several times too large, and its real order is a spin-density wave, so these values needn't be real chromium's.", "Chromium's calculated lattice constant is 2.3% over the measured one, so the strains aren't real chromium's.", "Nothing tests how far the two crystals would react in time, or whether this interface could be grown. Other faces, endings or oxygen contents can give very different values."], "caution": "Some of these results are doubtful; see the notes after them.", "substrate": {"formula": "Cr", "space_group": "Im-3m", "lattice_lengths_A": [2.951, 2.951, 2.951], "face": "(100)", "cells_in_the_ending": 1, "outer_planes_before_relaxing": "Cr, Cr at 1.5 Å, Cr at 3.0 Å", "space_group_note": "The group is that without the spins. The cell was relaxed in a magnetic order of lower symmetry.", "bare_work_function_eV": 3.81}, "film": {"formula": "TiGe2", "space_group": "Fddd", "lattice_lengths_A": [5.016, 8.589, 8.74], "face": "(111)", "cells_in_the_ending": 1, "outer_planes_before_relaxing": "Ge, Ge at 1.0 Å, Ti at 1.3 Å, Ti at 2.3 Å", "on_the_relaxed_bare_face": "each element's outermost atom lies at a depth of 0.0 Å for Ge and 1.1 Å for Ti", "note": "The lattice lengths are the unstrained crystal's, and the bare levels the strained film's.", "bare_work_function_eV": 4.45}, "fit": "3 cells of TiGe₂(111) on 8 of Cr(100), with [01-1] along [010], in 69.7 Å² and 118 atoms; the film is strained by −0.5% and −3.8% in the plane and +1.7% along its normal", "values": {"work_of_separation_J_per_m2": 2.88, "shortest_distance_across_A": 2.45, "contact_potential_eV": 0.64}, "standard_errors": {}, "definitions": {"work_of_separation_J_per_m2": "The energy to part the interface into two relaxed slabs, with the film still strained.", "shortest_distance_across_A": "The shortest distance between an atom of the substrate and one of the film.", "contact_potential_eV": "The film's work function less the substrate's, on the bare faces that join."}, "search": ["the learned potential PET-MAD, with D3's dispersion, relaxed 32 placings, and has a work of separation of 4.02 J/m² for this one", "Cr ends, before relaxing and in one cell of its face, in Cr, Cr at 1.5 Å, Cr at 3.0 Å", "TiGe₂ ends, before relaxing and in one cell of its face, in Ge, Ge at 1.0 Å, Ti at 1.3 Å, Ti at 2.3 Å", "the potential has no spin, and was given V in place of Cr", "in the search, magnetic Cr kept its bulk's structure throughout"], "other_endings": [], "bonding": "shortest distance across 2.45 Å (Ge–Cr, the film's atom first); contacts within 1.17 times their covalent radii and 0.7 Å of both atoms' shortest: Ge–Cr 37.3 per nm² at 2.45–3.02 Å, Ti–Cr 4.3 per nm² at 2.82–3.07 Å", "magnetism": ["bulk Cr is antiferromagnetic, with 2.7 µB on Cr, which came lowest from 3 collinear starts in VASP's r²SCAN before it was relaxed, by 293 meV for each magnetic atom; longer and non-collinear orders weren't tried, and the real crystal's may differ", "in our DFT code's spheres, which differ from VASP's, its magnetic atoms nearest the interface have 2.4 to 2.9 µB on Cr, against 3.3 µB on Cr at the bare face; inside the slab they have 2.5 µB on Cr", "Cr's cells are counted as magnetic ones, and its slab's moments needn't cancel", "with spins started as in the bulk, the joined cell has −4.7 µB, and its parts 0.0"], "moments_of_the_structures_atoms_bohr_magnetons": [-3.29, 2.65, -2.47, 2.54, -2.49, 2.56, -2.45, 2.79, -3.28, 2.66, -2.46, 2.52, -2.44, 2.52, -2.34, 2.38, -3.28, 2.66, -2.47, 2.5, -2.48, 2.46, -2.5, 2.78, -3.29, 2.65, -2.47, 2.54, -2.49, 2.56, -2.39, 2.75, -3.28, 2.65, -2.48, 2.52, -2.48, 2.51, -2.41, 2.54, -3.29, 2.66, -2.48, 2.5, -2.5, 2.44, -2.49, 2.82, -3.29, 2.66, -2.47, 2.52, -2.5, 2.53, -2.54, 2.76, -3.29, 2.66, -2.47, 2.52, -2.5, 2.5, -2.5, 2.92, -0.0, -0.0, -0.02, 0.0, -0.0, 0.0, 0.0, -0.0, -0.0, 0.02, -0.0, -0.0, 0.0, -0.01, 0.03, -0.12, -0.06, -0.08, 0.0, 0.0, -0.0, -0.0, 0.0, -0.0, -0.0, -0.0, -0.02, 0.03, -0.0, 0.0, 0.0, 0.01, -0.22, -0.14, -0.05, -0.06, 0.0, 0.0, 0.0, 0.0, -0.0, -0.0, 0.0, -0.0, 0.01, -0.03, 0.0, 0.0, 0.0, 0.01, 0.09, -0.22, -0.06, -0.06], "structure": {"cell_A": [[-5.902, 0.0, 0.0], [-2.951, -11.803, 0.0], [0.0, 0.0, 35.84]], "symbols": "Cr Cr Cr Cr Cr Cr Cr Cr Cr Cr Cr Cr Cr Cr Cr Cr Cr Cr Cr Cr Cr Cr Cr Cr Cr Cr Cr Cr Cr Cr Cr Cr Cr Cr Cr Cr Cr Cr Cr Cr Cr Cr Cr Cr Cr Cr Cr Cr Cr Cr Cr Cr Cr Cr Cr Cr Cr Cr Cr Cr Cr Cr Cr Cr Ge Ge Ti Ti Ge Ge Ge Ge Ti Ti Ge Ge Ge Ge Ti Ti Ge Ge Ge Ge Ti Ti Ge Ge Ge Ge Ti Ti Ge Ge Ge Ge Ti Ti Ge Ge Ge Ge Ti Ti Ge Ge Ge Ge Ti Ti Ge Ge Ge Ge Ti Ti Ge Ge", "substrate_atoms": 64, "positions_from_the_learned_potential_A": [[-4.43, -7.38, 6.54], [-5.9, -8.85, 8.02], [-4.43, -7.38, 9.49], [-5.9, -8.85, 10.97], [-4.43, -7.38, 12.44], [-5.9, -8.85, 13.92], [-4.43, -7.38, 15.39], [-5.9, -8.85, 16.87], [-4.43, -4.43, 6.54], [-5.9, -5.9, 8.02], [-4.43, -4.43, 9.49], [-5.9, -5.9, 10.97], [-4.43, -4.43, 12.44], [-5.9, -5.9, 13.92], [-4.43, -4.43, 15.39], [-5.9, -5.9, 16.87], [-4.43, -1.48, 6.54], [-5.9, -2.95, 8.02], [-4.43, -1.48, 9.49], [-5.9, -2.95, 10.97], [-4.43, -1.48, 12.44], [-5.9, -2.95, 13.92], [-4.43, -1.48, 15.39], [-5.9, -2.95, 16.87], [-7.38, -7.38, 6.54], [-2.95, -8.85, 8.02], [-7.38, -7.38, 9.49], [-2.95, -8.85, 10.97], [-7.38, -7.38, 12.44], [-2.95, -8.85, 13.92], [-7.38, -7.38, 15.39], [-2.95, -8.85, 16.87], [-1.48, -4.43, 6.54], [-2.95, -5.9, 8.02], [-1.48, -4.43, 9.49], [-2.95, -5.9, 10.97], [-1.48, -4.43, 12.44], [-2.95, -5.9, 13.92], [-1.48, -4.43, 15.39], [-2.95, -5.9, 16.87], [-1.48, -1.48, 6.54], [-2.95, -2.95, 8.02], [-1.48, -1.48, 9.49], [-2.95, -2.95, 10.97], [-1.48, -1.48, 12.44], [-2.95, -2.95, 13.92], [-1.48, -1.48, 15.39], [-2.95, -2.95, 16.87], [-4.43, -10.33, 6.54], [-2.95, 0.0, 8.02], [-4.43, -10.33, 9.49], [-2.95, 0.0, 10.97], [-4.43, -10.33, 12.44], [-2.95, 0.0, 13.92], [-4.43, -10.33, 15.39], [-2.95, 0.0, 16.87], [-7.38, -10.33, 6.54], [0.0, 0.0, 8.02], [-7.38, -10.33, 9.49], [0.0, 0.0, 10.97], [-7.38, -10.33, 12.44], [0.0, 0.0, 13.92], [-7.38, -10.33, 15.39], [0.0, 0.0, 16.87], [-7.46, -11.44, 29.3], [-4.96, -11.59, 28.69], [-6.07, -9.3, 28.18], [-3.19, -10.01, 27.34], [-7.08, -11.58, 26.82], [-7.18, -8.42, 26.03], [-5.13, -9.96, 25.62], [-8.14, -10.78, 24.63], [-3.21, -0.56, 24.3], [-6.17, -9.21, 23.42], [-4.27, -10.85, 22.99], [-7.23, -11.76, 22.05], [-8.02, -9.35, 21.74], [-5.31, -10.1, 20.76], [-6.19, -7.7, 20.48], [-3.42, -0.59, 19.55], [-7.45, -10.37, 18.4], [-4.46, -10.39, 18.23], [-4.51, -7.51, 29.3], [-2.01, -7.65, 28.69], [-3.12, -5.36, 28.18], [-6.14, -6.08, 27.34], [-4.13, -7.64, 26.82], [-4.23, -4.49, 26.03], [-2.18, -6.03, 25.62], [-5.19, -6.85, 24.63], [-3.21, -8.43, 24.3], [-3.27, -5.29, 23.37], [-7.2, -6.87, 22.98], [-4.2, -7.74, 22.06], [-5.12, -5.37, 21.41], [-2.41, -6.13, 20.7], [-3.26, -3.65, 20.36], [-3.2, -8.62, 19.67], [-4.57, -7.21, 18.31], [-7.38, -7.23, 18.27], [-1.56, -3.57, 29.3], [-4.96, -3.72, 28.69], [-6.07, -1.43, 28.18], [-3.19, -2.14, 27.34], [-1.18, -3.71, 26.82], [-1.28, -0.55, 26.03], [-5.13, -2.09, 25.62], [-2.24, -2.91, 24.63], [-6.16, -4.5, 24.3], [-6.2, -1.38, 23.38], [-4.3, -2.99, 22.9], [-1.27, -3.83, 22.0], [-2.15, -1.44, 21.6], [-5.37, -2.21, 20.45], [-3.25, -11.58, 20.32], [-6.67, -4.52, 19.32], [-1.41, -1.78, 18.52], [-4.4, -4.41, 18.2]], "relaxed_positions_A": [[-4.43, -7.38, 6.54], [-5.9, -8.85, 8.02], [-4.43, -7.38, 9.49], [-5.9, -8.85, 10.97], [-4.43, -7.38, 12.46], [-5.91, -8.86, 13.96], [-4.43, -7.37, 15.44], [-5.92, -8.86, 16.98], [-4.43, -4.43, 6.54], [-5.9, -5.9, 8.02], [-4.43, -4.43, 9.49], [-5.9, -5.9, 10.97], [-4.42, -4.42, 12.44], [-5.9, -5.9, 13.91], [-4.4, -4.39, 15.4], [-5.91, -5.81, 16.77], [-4.43, -1.48, 6.54], [-5.9, -2.95, 8.02], [-4.43, -1.48, 9.49], [-5.9, -2.95, 10.97], [-4.42, -1.47, 12.44], [-5.89, -2.95, 13.9], [-4.42, -1.5, 15.41], [-5.93, -2.97, 16.83], [-7.38, -7.38, 6.54], [-2.95, -8.85, 8.02], [-7.38, -7.38, 9.49], [-2.95, -8.85, 10.97], [-7.38, -7.38, 12.46], [-2.96, -8.86, 13.95], [-7.37, -7.38, 15.42], [-2.96, -8.82, 16.92], [-1.48, -4.43, 6.54], [-2.95, -5.9, 8.02], [-1.48, -4.43, 9.49], [-2.95, -5.9, 10.97], [-1.47, -4.42, 12.43], [-2.95, -5.9, 13.91], [-1.47, -4.4, 15.36], [-2.91, -5.85, 16.8], [-1.48, -1.48, 6.54], [-2.95, -2.95, 8.02], [-1.48, -1.48, 9.49], [-2.95, -2.95, 10.97], [-1.47, -1.47, 12.43], [-2.95, -2.94, 13.91], [-1.48, -1.48, 15.36], [-2.84, -2.88, 16.96], [-4.43, -10.33, 6.54], [-2.95, 0.0, 8.02], [-4.43, -10.33, 9.49], [-2.95, 0.0, 10.97], [-4.43, -10.33, 12.47], [-2.96, -0.0, 13.93], [-4.43, -10.35, 15.47], [-3.0, -0.04, 16.87], [-7.38, -10.33, 6.54], [0.0, 0.0, 8.02], [-7.38, -10.33, 9.49], [0.0, 0.0, 10.97], [-7.38, -10.33, 12.46], [0.0, -0.01, 13.94], [-7.4, -10.35, 15.48], [-0.02, -0.19, 16.95], [-7.39, -11.58, 29.42], [-4.89, -11.73, 28.82], [-6.01, -9.43, 28.3], [-3.12, -10.15, 27.47], [-7.01, -11.71, 26.95], [-7.12, -8.56, 26.16], [-5.06, -10.1, 25.74], [-8.07, -10.92, 24.75], [-3.14, -0.7, 24.43], [-6.14, -9.35, 23.54], [-4.19, -10.94, 23.1], [-7.17, -11.8, 22.15], [-8.01, -9.42, 21.8], [-5.27, -10.16, 20.86], [-6.17, -7.79, 20.56], [-3.24, -0.66, 19.64], [-7.46, -10.44, 18.53], [-4.46, -10.47, 18.32], [-4.44, -7.65, 29.42], [-1.94, -7.79, 28.82], [-3.06, -5.5, 28.3], [-6.07, -6.21, 27.47], [-4.06, -7.78, 26.95], [-4.17, -4.63, 26.16], [-2.11, -6.16, 25.74], [-5.12, -6.98, 24.75], [-3.14, -8.57, 24.43], [-3.22, -5.41, 23.52], [-7.15, -6.99, 23.07], [-4.18, -7.83, 22.18], [-5.06, -5.46, 21.62], [-2.4, -6.21, 20.83], [-3.16, -3.75, 20.45], [-3.17, -8.62, 19.73], [-4.59, -7.05, 18.44], [-7.37, -7.08, 18.35], [-1.49, -3.71, 29.42], [-4.89, -3.86, 28.82], [-6.01, -1.56, 28.3], [-3.12, -2.28, 27.47], [-1.11, -3.85, 26.95], [-1.21, -0.69, 26.16], [-5.06, -2.23, 25.74], [-2.17, -3.05, 24.75], [-6.09, -4.63, 24.43], [-6.14, -1.5, 23.48], [-4.2, -3.09, 23.05], [-1.22, -3.91, 22.16], [-2.13, -1.52, 21.76], [-5.22, -2.27, 20.64], [-3.23, -11.7, 20.4], [-6.45, -4.67, 19.57], [-1.29, -2.18, 18.94], [-4.35, -4.38, 18.22]], "largest_force_eV_per_A": 0.06}, "notes_on_the_results": {"warnings": ["The joined cell has rearranged, moving an atom of Ge in TiGe₂ by 1.3 Å, and another search could end elsewhere."]}, "run_times": ["structure search with the learned potential PET-MAD and D3 (118 atoms): 167 s on 16 vCPUs (AMD EPYC).", "r²SCAN+rVV10 relaxation of a slab in our DFT code, 3 runs (54 to 118 atoms): 61 to 3,498 s each on 16 vCPUs (AMD EPYC, Intel Xeon).", "r²SCAN+rVV10 single point of a slab in our DFT code (118 atoms): 456 s on 60 vCPUs (AMD EPYC).", "r²SCAN+rVV10 single point of a slab in our DFT code, 2 runs (54 to 64 atoms): 64 to 172 s each on 16 vCPUs (AMD EPYC, Intel Xeon)."]}